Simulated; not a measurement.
{"formula": "Ge7Si25", "space_group": "P1", "property": "surface energy and band edges", "of": {"face": "(1 1 0)", "terminations": ["GeSi7, with 8 Si at 1.35 Å beneath it as cut", "Ge4Si4, with Ge2Si6 at 1.39 Å beneath it as cut"]}, "method": {"name": "r²SCAN on a slab, with HSE06 for the band edges that are marked so", "program": "dft", "known_error": "In our tests on ten faces, ionisation energies were on average 0.4 eV off in HSE06 and 0.8 in r²SCAN, and up to 1.1 and 1.7 too low (MgO), and seven faces' affinities 0.3 and 0.4 eV off on average, and up to 0.9 and 1.2; the surface energy is untested."}, "notes": ["The band edges given are the crystal's own.", "The surface stress is rough: in our test on one face of a metal, it went from 0.8 to 1.9 N/m with the mesh and the thickness.", "The cut breaks 6.6 Ge–Si (2.39 to 2.40 Å), 5.8 Si–Si (2.35 to 2.36 Å) and 0.8 Ge–Ge (2.44 Å) bonds per nm², for the two new faces together.", "The slab's two sides differ, so its energy and stress are their means, and any pair of numbers is in the order of the terminations.", "The slab is bare and stoichiometric. A learned potential (PET-OMat) chose its cut and starting positions, from which r²SCAN relaxed it, with its middle held. A reconstruction may have been missed."], "caution": "Some of these results are doubtful; see the notes after them.", "structure": {"cell": {"a": 6.721, "b": 6.722, "c": 15.523, "alpha": 90, "beta": 90, "gamma": 70.53}, "sites": [["Ge", "1a", 0, 0, 0], ["Ge", "1a", 0.0003, 0.5004, 0.1248], ["Ge", "1a", 0.3725, 0.873, 0.7513], ["Ge", "1a", 0.3789, 0.8723, 0.2521], ["Ge", "1a", 0.8712, 0.3775, 0.2544], ["Ge", "1a", 0.8729, 0.3722, 0.751], ["Ge", "1a", 0.9951, 0.9949, 0.2534], ["Si", "1a", -0.0001, 0.4999, 0.3804], ["Si", "1a", -0.0005, 0.4994, 0.625], ["Si", "1a", -0.0003, 0.4998, 0.8767], ["Si", "1a", 0.3733, 0.3736, 0.3782], ["Si", "1a", 0.373, 0.3732, 0.6259], ["Si", "1a", 0.3732, 0.3735, 0.8771], ["Si", "1a", 0.3729, 0.8734, 0.5022], ["Si", "1a", 0.3786, 0.8727, 0.0012], ["Si", "1a", 0.3792, 0.3729, 0.1258], ["Si", "1a", 0.4953, 0.4953, 0.2525], ["Si", "1a", 0.4949, 0.4948, 0.7514], ["Si", "1a", 0.5003, 0.0002, 0.1249], ["Si", "1a", 0.4998, -0.0002, 0.3795], ["Si", "1a", 0.4995, -0.0004, 0.625], ["Si", "1a", 0.4999, -0.0003, 0.8775], ["Si", "1a", 0.5, 0.4998, 0.0009], ["Si", "1a", 0.4995, 0.4995, 0.5021], ["Si", "1a", 0.8705, 0.8768, 0.1257], ["Si", "1a", 0.8716, 0.3773, 0.9991], ["Si", "1a", 0.8722, 0.8719, 0.3808], ["Si", "1a", 0.8722, 0.8718, 0.8747], ["Si", "1a", 0.8733, 0.3726, 0.5026], ["Si", "1a", 0.8728, 0.8726, 0.6259], ["Si", "1a", 0.9948, 0.9947, 0.7506], ["Si", "1a", 0.9995, 0.9994, 0.503]], "relaxed_in": "r²SCAN", "starting_structure": "a calculated one from the Open Quantum Materials Database", "slab": {"atoms": 96, "thickness_A": 16.5, "surface_cell": {"a": 7.76, "b": 15.52, "gamma": 90.0}}}, "values": {"mean_surface_energy_J_per_m2": 1.4, "ionisation_energy_eV": [4.9, 4.91], "electron_affinity_eV": [4.2, 4.21], "ionisation_energy_hse06_eV": [5.13, 5.06], "electron_affinity_hse06_eV": [4.07, 4.0], "work_function_eV": [5.08, 5.1], "mean_tensile_surface_stress_averaged_over_directions_N_per_m": 1.1, "outer_atoms_move_out_from_slab_middle_A": [{"Si": {"least": -0.6, "greatest": 0.12}, "Ge": 0.31}, {"Ge": {"least": -0.58, "greatest": 0.25}, "Si": {"least": -0.58, "greatest": 0.11}}]}, "ground_state": {"method": "r²SCAN", "program": "dft", "energy_above_hull_meV_per_atom": 6, "magnetic_order": "none"}, "notes_on_the_results": {"notes": ["Relaxing forms new Si–Si bonds of 2.34 Å in place of severed ones.", "It moves Ge atoms by up to 1.2 Å, so the values are of a face that has rearranged, and may no longer end as it was cut.", "The slab has next to no gap, because its faces have states of their own or charge passes between them. Moments or a larger reconstruction could open a gap and lower the energy.", "In the slab's middle the Fermi level lies 0.2 eV under the crystal's gap. In a thick crystal, charge would pass between the face and the inside and bend the bands, so the ionisation energy and the affinity may be too low by about as much.", "Broken Ge–Si, Ge–Ge and Si–Si bonds may be left dangling, and a face that rebonds can have a far lower energy and other band edges.", "HSE06 was run on a mesh that is coarse for a slab with no gap, so its band edges are less sure.", "Another cut of this face gives 1.36 J/m², as the mean of its two sides.", "The remaining notes are on the crystal's structure and ground state.", "At its size, the gap in r²SCAN is typically 20 to 40% too narrow, by our tests, and can be under half the real one."]}, "run_times": {"this_property": ["The learned potential PET-OMat, first guess at the structure, which DFT may not use (32 atoms): 9 s on 4 vCPUs (AMD EPYC).", "The learned potential PET-OMat, screening and relaxations of candidate slabs, 4 runs: from 41 s (at most 128 atoms, 1 face) to 4.4 min (at most 128 atoms, 15 faces) on 16 vCPUs, summing to 8.7 min.", "r²SCAN single point, 31 runs: from 11 s (32 atoms, 9 k-points, cell with vacuum) to 4.8 min (96 atoms, 36 k-points, cell with vacuum) on 16 vCPUs (AMD EPYC), summing to 63 min.", "r²SCAN relaxation in a fixed cell, 14 runs (cell with vacuum): from 29 s (32 atoms, 16 k-points, 7 steps) to 4.7 min (96 atoms, 18 k-points, 6 steps) on 16 vCPUs (AMD EPYC), summing to 25 min.", "r²SCAN single point with band energies, 4 runs: from 20 s (32 atoms, 24 k-points, bands at 1 k-point) to 5.0 min (96 atoms, 28 k-points, bands at 17 k-points, cell with vacuum) on 16 vCPUs (AMD EPYC), summing to 8.0 min.", "HSE06 single point with band energies (32 atoms, 18 k-points, bands at 4 k-points): 61 s on 32 vCPUs (AMD EPYC).", "HSE06 single point, 5 runs (cell with vacuum): from 7.3 min (32 atoms, 9 k-points) to 52 min (64 atoms, 6 k-points) on 16 vCPUs (AMD EPYC), summing to 2.5 h.", "Together these used 69 vCPU-hours.", "These runs were for 5 cuts of its faces together."]}}